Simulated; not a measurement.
{"material": "amorphous Ti₀.₉Dy₀.₁O₁.₉₅ on Ga₂AsP", "family": "amorphous insulators on silicon, germanium and other cubic channels", "design": {"channel": "Ga2AsP", "host": "Ti", "guest": "Dy", "share": 0.1, "nitrogen": 0}, "what": "one periodic stack of amorphous Ti₀.₉Dy₀.₁O₁.₉₅ and Ga₂AsP(001), with two interfaces", "formula": "Dy4Ga48Ti38As20O94P20", "method": "A stack is periodic, with two abrupt interfaces on Ga₂AsP(001), and has no native oxide, interlayer, hydrogen or fixed charge. Both of the channel's faces end in Ga. The insulator has just enough extra anions to take the electrons of the faces' cut bonds. The channel is an unstrained, ordered cell of eight atoms, and not a random alloy. The insulator was melted and quenched between the faces by the learned potential PET-MAD, with every mass set to 25 u, under restraints that keep the channel whole, its back bonds free of anions, the anions apart and the film unpolarised. Then r²SCAN relaxed it for up to about eight steps at one k-point, with the channel's inner planes held, and lined up the two sides by the potentials at their atoms. The insulator's edges are medians over 6 cells of the glass alone, which PET-MAD quenched and r²SCAN relaxed. They are from PBE0 with 1/ε∞ of exact exchange, in one snapshot of PET-MAD's zero-point and 300 K vibrations. The channel's edges are HSE06's at r²SCAN's lattice, with the valence edge raised as spin–orbit coupling raises r²SCAN's. The code is our DFT code, but for the channel's lattice and spin–orbit shift and the glass's ε∞, which are VASP's.", "check_against_measurements": {"summary": "This method failed its check, against internal photoemission from one group on 12 channels and photoemission from seven groups on silicon. Between channels, a change in the insulator's conduction edge over the channel's valence edge was 0.68 eV off (root mean square), where 0.5 was allowed and predicting no change gives 0.70. A change of insulator was 0.69 eV off for electrons, against 0.64, and 0.87 for holes, against 0.92. Without silica, both were about twice as far off as predicting no change. Against internal photoemission, the conduction edges of insulators other than silica lay 0.5 eV too low on silicon, on average, and 0.5 eV too high on germanium. Barriers for holes were 0.7 eV too high on average, and Al₂O₃'s and HfO₂'s on silicon 0.9 to 2.3 eV too high. Nine of the alloy channels weren't compared, SiGe among them. The channel's gap, which the barrier for electrons subtracts, is unchecked, as are the density, the permittivity and the bonds.", "properties": {}}, "known_limit": "Where our DFT code holds a lanthanide's 4f shell in the core, it uses pslibrary's PAW files with an added f projector. That projector was set by agreement with VASP, so a repeat in VASP isn't wholly independent.", "caveats": ["The potential feels no long-range field, and it sets where the ions near the interface end up, and so the interface's dipole. Melting eight pairs again in r²SCAN moved their mean barriers by up to 0.7 eV, and the standard errors leave that out.", "A stack has a gap if r²SCAN gives it over 0.3 eV at its one k-point. The others are averaged in, and the mean is unsound if they are the majority.", "The learned potential treated Dy as Y. DFT has Dy with its 4f shell in the core, so the edges leave out any 4f levels.", "By our own rule, a cell is partly crystallised if its cations' strongest Bragg peak is over half a perfect crystal's. Glassy ones have 0.15 to 0.4 of it, and some lie between.", "The hybrid's gaps of these glasses can miss those of real films by about 2 eV either way. Silica's is 9.9 eV against a measured 8.9 (Afanas'ev and Stesmans, 2000)."], "this_stack": {"electron_barrier_ev": 0.309, "hole_barrier_ev": 2.431, "r2scan_gap_at_one_k_point_ev": 1.534}, "mean_of_all_stacks": {"electron_barrier_ev": 0.248, "hole_barrier_ev": 2.492, "percent_with_a_gap": 100.0}, "partly_crystallised": false, "strongest_bragg_peak_of_the_cations": 0.206, "mean_atom_of_the_channel_faces": {"bonds_to_insulator_anions": 2.0, "bonds_to_insulator_cations": 0.375, "bonds_along_the_face": 0.0, "share_with_under_four_bonds": 0.0}, "largest_force_left_ev_angstrom": 0.098, "quench_ps": 14.1, "structure_from_learned_potential": {"lattice_angstrom": [[11.115, 0.0, 0.0], [0.0, 11.115, 0.0], [0.0, 0.0, 31.126]], "sites_fractional": [["Ga", 0.0375, 0.9949, 0.4524], ["Ga", 0.2258, 0.2349, 0.444], ["Ga", 0.9712, 0.491, 0.4535], ["Ga", 0.2768, 0.7632, 0.4416], ["Ga", 0.4847, 0.9736, 0.4411], ["Ga", 0.7674, 0.2634, 0.4472], ["Ga", 0.5121, 0.5148, 0.4488], ["Ga", 0.7135, 0.7316, 0.4478], ["P", 0.1142, 0.3802, 0.4057], ["As", 0.3755, 0.1275, 0.4026], ["P", 0.1397, 0.8795, 0.3998], ["As", 0.3759, 0.6135, 0.3992], ["P", 0.6295, 0.3778, 0.4047], ["As", 0.8809, 0.1115, 0.4075], ["P", 0.6245, 0.8712, 0.3982], ["As", 0.868, 0.6284, 0.4048], ["Ga", 0.9999, 0.2461, 0.36], ["Ga", 0.2495, 0.0043, 0.3552], ["Ga", 0.0058, 0.7534, 0.3593], ["Ga", 0.2388, 0.4953, 0.3577], ["Ga", 0.5084, 0.2542, 0.3586], ["Ga", 0.7486, 0.0011, 0.358], ["Ga", 0.5026, 0.745, 0.356], ["Ga", 0.7465, 0.5021, 0.3577], ["P", 0.125, 0.125, 0.3125], ["As", 0.375, 0.375, 0.3125], ["P", 0.125, 0.625, 0.3125], ["As", 0.375, 0.875, 0.3125], ["P", 0.625, 0.125, 0.3125], ["As", 0.875, 0.375, 0.3125], ["P", 0.625, 0.625, 0.3125], ["As", 0.875, 0.875, 0.3125], ["Ga", 0.0044, 0.0, 0.2678], ["Ga", 0.2456, 0.25, 0.2678], ["Ga", 0.0044, 0.5, 0.2678], ["Ga", 0.2456, 0.75, 0.2678], ["Ga", 0.5044, 0.0, 0.2678], ["Ga", 0.7456, 0.25, 0.2678], ["Ga", 0.5044, 0.5, 0.2678], ["Ga", 0.7456, 0.75, 0.2678], ["P", 0.125, 0.375, 0.2232], ["As", 0.375, 0.125, 0.2232], ["P", 0.125, 0.875, 0.2232], ["As", 0.375, 0.625, 0.2232], ["P", 0.625, 0.375, 0.2232], ["As", 0.875, 0.125, 0.2232], ["P", 0.625, 0.875, 0.2232], ["As", 0.875, 0.625, 0.2232], ["Ga", 0.0044, 0.25, 0.1786], ["Ga", 0.2456, 0.0, 0.1786], ["Ga", 0.0044, 0.75, 0.1786], ["Ga", 0.2456, 0.5, 0.1786], ["Ga", 0.5044, 0.25, 0.1786], ["Ga", 0.7456, 0.0, 0.1786], ["Ga", 0.5044, 0.75, 0.1786], ["Ga", 0.7456, 0.5, 0.1786], ["P", 0.125, 0.125, 0.1339], ["As", 0.375, 0.375, 0.1339], ["P", 0.125, 0.625, 0.1339], ["As", 0.375, 0.875, 0.1339], ["P", 0.625, 0.125, 0.1339], ["As", 0.875, 0.375, 0.1339], ["P", 0.625, 0.625, 0.1339], ["As", 0.875, 0.875, 0.1339], ["Ga", 0.9978, 0.0031, 0.0892], ["Ga", 0.2479, 0.2498, 0.0887], ["Ga", 0.0028, 0.5006, 0.0883], ["Ga", 0.2473, 0.7488, 0.0881], ["Ga", 0.5037, 0.0001, 0.0892], ["Ga", 0.7496, 0.2487, 0.0896], ["Ga", 0.496, 0.5085, 0.0893], ["Ga", 0.7492, 0.7504, 0.0876], ["P", 0.1278, 0.377, 0.0442], ["As", 0.3717, 0.1201, 0.0432], ["P", 0.1164, 0.8733, 0.0475], ["As", 0.3738, 0.6301, 0.0382], ["P", 0.6211, 0.3777, 0.0511], ["As", 0.8777, 0.13, 0.0408], ["P", 0.6316, 0.8848, 0.0443], ["As", 0.8766, 0.6226, 0.0407], ["Ga", 0.0294, 0.2389, 0.9985], ["Ga", 0.2198, 0.0043, 0.0026], ["Ga", 0.0165, 0.7464, 0.9979], ["Ga", 0.2261, 0.5107, 0.9959], ["Ga", 0.5105, 0.2501, 0.0064], ["Ga", 0.7216, 0.0337, 0.9973], ["Ga", 0.5268, 0.7525, 0.9989], ["Ga", 0.7286, 0.4987, 0.0034], ["O", 0.3427, 0.8232, 0.8721], ["O", 0.0007, 0.2593, 0.8611], ["O", 0.4818, 0.5452, 0.8301], ["O", 0.1345, 0.8592, 0.8108], ["O", 0.5483, 0.6549, 0.735], ["O", 0.4713, 0.2126, 0.7318], ["O", 0.4434, 0.5641, 0.9213], ["Ti", 0.9393, 0.0429, 0.5839], ["O", 0.622, 0.917, 0.8697], ["O", 0.134, 0.34, 0.7886], ["O", 0.36, 0.0737, 0.9087], ["Ti", 0.6583, 0.4746, 0.828], ["Dy", 0.2174, 0.9688, 0.6727], ["O", 0.2438, 0.1124, 0.8402], ["O", 0.9139, 0.721, 0.6547], ["O", 0.8546, 0.1839, 0.58], ["Ti", 0.4184, 0.1544, 0.8595], ["O", 0.0212, 0.3177, 0.5352], ["O", 0.4925, 0.3312, 0.9552], ["Ti", 0.4975, 0.3718, 0.7409], ["O", 0.4056, 0.2549, 0.6462], ["Ti", 0.4956, 0.934, 0.6358], ["Ti", 0.4082, 0.3368, 0.5363], ["O", 0.1118, 0.835, 0.7157], ["O", 0.7299, 0.4294, 0.9477], ["O", 0.2701, 0.6903, 0.7906], ["Ti", 0.0595, 0.4614, 0.7683], ["O", 0.4132, 0.7272, 0.5467], ["Ti", 0.3117, 0.7319, 0.5915], ["Ti", 0.6534, 0.4762, 0.6005], ["O", 0.8359, 0.9686, 0.5492], ["O", 0.4907, 0.4517, 0.6905], ["O", 0.3438, 0.645, 0.7123], ["O", 0.1575, 0.7378, 0.5676], ["O", 0.7329, 0.8476, 0.7952], ["O", 0.5739, 0.0785, 0.6153], ["Ti", 0.6058, 0.5536, 0.9251], ["Ti", 0.128, 0.5673, 0.9137], ["Dy", 0.6552, 0.0648, 0.5452], ["Ti", 0.6505, 0.7785, 0.8427], ["Ti", 0.6227, 0.2809, 0.9248], ["O", 0.0802, 0.9859, 0.8951], ["O", 0.5876, 0.8741, 0.5635], ["O", 0.5031, 0.4189, 0.5834], ["O", 0.3986, 0.8496, 0.4683], ["Dy", 0.89, 0.9691, 0.7942], ["O", 0.0302, 0.9317, 0.6258], ["Ti", 0.1908, 0.0195, 0.798], ["Ti", 0.7265, 0.7325, 0.6475], ["O", 0.8083, 0.4329, 0.8546], ["Ti", 0.9789, 0.8624, 0.8987], ["O", 0.3686, 0.3102, 0.8662], ["O", 0.921, 0.3793, 0.7683], ["O", 0.5856, 0.4148, 0.8835], ["O", 0.5022, 0.2107, 0.5517], ["O", 0.1942, 0.6936, 0.4839], ["Ti", 0.9193, 0.8239, 0.7083], ["Ti", 0.8494, 0.3087, 0.5354], ["Dy", 0.1469, 0.1597, 0.9037], ["O", 0.2804, 0.0151, 0.7477], ["O", 0.6352, 0.1678, 0.9785], ["O", 0.5273, 0.7574, 0.8036], ["O", 0.5749, 0.6564, 0.4706], ["O", 0.9848, 0.5106, 0.8946], ["O", 0.9341, 0.7527, 0.5649], ["Ti", 0.1423, 0.2181, 0.533], ["O", 0.7484, 0.9808, 0.9431], ["Ti", 0.4184, 0.6221, 0.7751], ["O", 0.6221, 0.3923, 0.7802], ["O", 0.7411, 0.6103, 0.8122], ["O", 0.7846, 0.2165, 0.9059], ["Ti", 0.9695, 0.2427, 0.8004], ["O", 0.4173, 0.998, 0.6798], ["Ti", 0.227, 0.7391, 0.849], ["O", 0.109, 0.7356, 0.8913], ["O", 0.2525, 0.2899, 0.5761], ["Ti", 0.5293, 0.8086, 0.5128], ["Ti", 0.0615, 0.7289, 0.5132], ["Ti", 0.2245, 0.587, 0.6774], ["O", 0.8933, 0.9702, 0.7209], ["O", 0.5609, 0.9811, 0.4929], ["O", 0.8608, 0.9741, 0.8671], ["O", 0.1636, 0.711, 0.6455], ["O", 0.7504, 0.7718, 0.7085], ["O", 0.5763, 0.1594, 0.8853], ["Ti", 0.536, 0.2465, 0.6136], ["Ti", 0.6299, 0.8035, 0.7515], ["O", 0.5563, 0.7874, 0.6565], ["Ti", 0.2479, 0.2834, 0.6367], ["O", 0.9956, 0.2973, 0.9445], ["O", 0.7159, 0.7916, 0.5038], ["O", 0.2803, 0.2784, 0.4985], ["O", 0.2215, 0.4513, 0.9397], ["Ti", 0.4468, 0.0599, 0.7484], ["O", 0.0107, 0.8692, 0.4883], ["O", 0.2513, 0.5719, 0.8672], ["O", 0.6577, 0.6599, 0.888], ["O", 0.7689, 0.4267, 0.561], ["O", 0.7598, 0.8674, 0.6182], ["O", 0.382, 0.4626, 0.7657], ["O", 0.1404, 0.1293, 0.976], ["O", 0.0534, 0.0925, 0.7843], ["O", 0.7182, 0.6573, 0.5874], ["O", 0.4999, 0.8437, 0.9515], ["Ti", 0.7693, 0.7973, 0.5614], ["O", 0.6254, 0.6225, 0.9812], ["O", 0.0784, 0.0848, 0.5584], ["O", 0.2624, 0.8973, 0.9608], ["O", 0.0325, 0.5874, 0.8086], ["O", 0.8384, 0.1565, 0.8013], ["O", 0.3716, 0.6168, 0.6319], ["O", 0.1148, 0.5858, 0.7266], ["O", 0.4574, 0.0872, 0.8065], ["Ti", 0.8945, 0.5922, 0.8431], ["O", 0.177, 0.1518, 0.6557], ["Ti", 0.11, 0.7348, 0.7609], ["Ti", 0.3779, 0.9095, 0.9226], ["Ti", 0.492, 0.611, 0.6769], ["O", 0.5648, 0.9448, 0.7404], ["O", 0.869, 0.3737, 0.4743], ["O", 0.6653, 0.3328, 0.6305], ["Ti", 0.3962, 0.4758, 0.8748], ["Ti", 0.8987, 0.3364, 0.899], ["O", 0.7394, 0.2098, 0.5037], ["O", 0.9521, 0.8288, 0.9533], ["O", 0.3422, 0.8842, 0.6147], ["O", 0.9477, 0.7671, 0.7637], ["O", 0.6471, 0.5729, 0.6527], ["O", 0.1142, 0.6281, 0.973], ["O", 0.2046, 0.4301, 0.6611], ["Ti", 0.7271, 0.0388, 0.8918], ["O", 0.8868, 0.7403, 0.8631], ["Ti", 0.0277, 0.7713, 0.6139], ["O", 0.1198, 0.1306, 0.4744], ["O", 0.4691, 0.424, 0.495], ["O", 0.984, 0.5918, 0.4987]]}, "structure_after_r2scan": {"lattice_angstrom": [[11.115, 0.0, 0.0], [0.0, 11.115, 0.0], [0.0, 0.0, 31.126]], "sites_fractional": [["Ga", 0.0362, 0.9979, 0.4518], ["Ga", 0.2274, 0.2357, 0.4431], ["Ga", 0.9726, 0.4931, 0.4539], ["Ga", 0.2756, 0.7657, 0.4414], ["Ga", 0.4849, 0.9742, 0.4405], ["Ga", 0.7674, 0.2662, 0.447], ["Ga", 0.5119, 0.5185, 0.4484], ["Ga", 0.7149, 0.7346, 0.4478], ["P", 0.1149, 0.3813, 0.4059], ["As", 0.3764, 0.128, 0.4022], ["P", 0.1388, 0.8813, 0.3997], ["As", 0.3748, 0.6157, 0.3993], ["P", 0.6289, 0.3798, 0.4049], ["As", 0.88, 0.1136, 0.4075], ["P", 0.625, 0.8722, 0.3979], ["As", 0.8684, 0.6293, 0.405], ["Ga", 0.0009, 0.2468, 0.36], ["Ga", 0.2499, 0.0049, 0.355], ["Ga", 0.006, 0.7532, 0.3592], ["Ga", 0.2391, 0.4955, 0.3576], ["Ga", 0.5093, 0.255, 0.3583], ["Ga", 0.7488, 0.002, 0.3577], ["Ga", 0.5029, 0.7452, 0.3559], ["Ga", 0.7467, 0.5028, 0.3577], ["P", 0.125, 0.125, 0.3125], ["As", 0.375, 0.375, 0.3125], ["P", 0.125, 0.625, 0.3125], ["As", 0.375, 0.875, 0.3125], ["P", 0.625, 0.125, 0.3125], ["As", 0.875, 0.375, 0.3125], ["P", 0.625, 0.625, 0.3125], ["As", 0.875, 0.875, 0.3125], ["Ga", 0.0044, 0.0, 0.2678], ["Ga", 0.2456, 0.25, 0.2678], ["Ga", 0.0044, 0.5, 0.2678], ["Ga", 0.2456, 0.75, 0.2678], ["Ga", 0.5044, 0.0, 0.2678], ["Ga", 0.7456, 0.25, 0.2678], ["Ga", 0.5044, 0.5, 0.2678], ["Ga", 0.7456, 0.75, 0.2678], ["P", 0.125, 0.375, 0.2232], ["As", 0.375, 0.125, 0.2232], ["P", 0.125, 0.875, 0.2232], ["As", 0.375, 0.625, 0.2232], ["P", 0.625, 0.375, 0.2232], ["As", 0.875, 0.125, 0.2232], ["P", 0.625, 0.875, 0.2232], ["As", 0.875, 0.625, 0.2232], ["Ga", 0.0044, 0.25, 0.1786], ["Ga", 0.2456, 0.0, 0.1786], ["Ga", 0.0044, 0.75, 0.1786], ["Ga", 0.2456, 0.5, 0.1786], ["Ga", 0.5044, 0.25, 0.1786], ["Ga", 0.7456, 0.0, 0.1786], ["Ga", 0.5044, 0.75, 0.1786], ["Ga", 0.7456, 0.5, 0.1786], ["P", 0.125, 0.125, 0.1339], ["As", 0.375, 0.375, 0.1339], ["P", 0.125, 0.625, 0.1339], ["As", 0.375, 0.875, 0.1339], ["P", 0.625, 0.125, 0.1339], ["As", 0.875, 0.375, 0.1339], ["P", 0.625, 0.625, 0.1339], ["As", 0.875, 0.875, 0.1339], ["Ga", 0.9973, 0.0032, 0.0898], ["Ga", 0.2484, 0.2488, 0.0889], ["Ga", 0.0034, 0.5006, 0.0891], ["Ga", 0.2481, 0.7471, 0.0882], ["Ga", 0.5053, 0.9988, 0.0888], ["Ga", 0.7484, 0.2481, 0.0899], ["Ga", 0.4979, 0.5063, 0.0887], ["Ga", 0.7491, 0.7493, 0.0877], ["P", 0.1274, 0.3777, 0.0447], ["As", 0.3725, 0.1195, 0.0432], ["P", 0.1158, 0.8725, 0.0486], ["As", 0.3739, 0.6269, 0.0375], ["P", 0.6229, 0.3752, 0.0495], ["As", 0.8727, 0.1263, 0.0413], ["P", 0.6324, 0.8816, 0.0431], ["As", 0.8759, 0.619, 0.0411], ["Ga", 0.0227, 0.2397, 0.0018], ["Ga", 0.2179, 0.0059, 0.0043], ["Ga", 0.0166, 0.7436, 0.0], ["Ga", 0.2253, 0.5076, 0.995], ["Ga", 0.5126, 0.2459, 0.0054], ["Ga", 0.7225, 0.0283, 0.995], ["Ga", 0.5271, 0.7469, 0.9984], ["Ga", 0.7318, 0.4953, 0.0015], ["O", 0.3313, 0.8257, 0.8743], ["O", 0.989, 0.2667, 0.8637], ["O", 0.4681, 0.544, 0.8315], ["O", 0.1429, 0.8738, 0.8088], ["O", 0.5479, 0.6565, 0.7352], ["O", 0.4713, 0.2122, 0.7366], ["O", 0.4367, 0.5555, 0.9229], ["Ti", 0.9417, 0.0475, 0.5831], ["O", 0.6275, 0.9066, 0.8717], ["O", 0.1385, 0.3521, 0.794], ["O", 0.354, 0.072, 0.9118], ["Ti", 0.6511, 0.4864, 0.8302], ["Dy", 0.2172, 0.9761, 0.6698], ["O", 0.2212, 0.1161, 0.8486], ["O", 0.9119, 0.7261, 0.6544], ["O", 0.8581, 0.1886, 0.5796], ["Ti", 0.3928, 0.1485, 0.8604], ["O", 0.0241, 0.3211, 0.5332], ["O", 0.4877, 0.3263, 0.9544], ["Ti", 0.4964, 0.3746, 0.7421], ["O", 0.4059, 0.2563, 0.6463], ["Ti", 0.4981, 0.9344, 0.6348], ["Ti", 0.4077, 0.3399, 0.5358], ["O", 0.1153, 0.8384, 0.7119], ["O", 0.7316, 0.4249, 0.9457], ["O", 0.2714, 0.695, 0.792], ["Ti", 0.0622, 0.4707, 0.7721], ["O", 0.4127, 0.73, 0.5468], ["Ti", 0.3118, 0.7335, 0.5912], ["Ti", 0.6546, 0.4765, 0.6008], ["O", 0.8356, 0.973, 0.5495], ["O", 0.4911, 0.4525, 0.691], ["O", 0.344, 0.6498, 0.7128], ["O", 0.1584, 0.7458, 0.5672], ["O", 0.741, 0.8531, 0.7941], ["O", 0.5738, 0.0799, 0.6142], ["Ti", 0.5996, 0.5414, 0.9247], ["Ti", 0.1201, 0.5692, 0.915], ["Dy", 0.6542, 0.0681, 0.5446], ["Ti", 0.6742, 0.7756, 0.8438], ["Ti", 0.6088, 0.2671, 0.9208], ["O", 0.0596, 0.9873, 0.9047], ["O", 0.589, 0.8758, 0.5629], ["O", 0.5048, 0.4226, 0.5838], ["O", 0.3986, 0.851, 0.4679], ["Dy", 0.9056, 0.9746, 0.7923], ["O", 0.0314, 0.9355, 0.6246], ["Ti", 0.2083, 0.0312, 0.7985], ["Ti", 0.7268, 0.7347, 0.6473], ["O", 0.8005, 0.4383, 0.8564], ["Ti", 0.9627, 0.8626, 0.9023], ["O", 0.3582, 0.3074, 0.8671], ["O", 0.927, 0.3844, 0.7701], ["O", 0.5768, 0.4063, 0.8827], ["O", 0.5047, 0.2149, 0.5516], ["O", 0.1946, 0.695, 0.4839], ["Ti", 0.9164, 0.8237, 0.7081], ["Ti", 0.8513, 0.3113, 0.5347], ["Dy", 0.1248, 0.1646, 0.9087], ["O", 0.2674, 0.0217, 0.74], ["O", 0.6277, 0.1558, 0.9752], ["O", 0.542, 0.7482, 0.8052], ["O", 0.5755, 0.6599, 0.4706], ["O", 0.9738, 0.5135, 0.8985], ["O", 0.934, 0.7568, 0.5649], ["Ti", 0.144, 0.2202, 0.5316], ["O", 0.7658, 0.9821, 0.9407], ["Ti", 0.4202, 0.6253, 0.7765], ["O", 0.6168, 0.404, 0.7818], ["O", 0.7492, 0.6094, 0.81], ["O", 0.771, 0.2151, 0.9027], ["Ti", 0.9761, 0.2485, 0.8022], ["O", 0.4205, 0.0039, 0.6791], ["Ti", 0.2172, 0.7442, 0.8498], ["O", 0.0904, 0.7397, 0.889], ["O", 0.2541, 0.2976, 0.5751], ["Ti", 0.5291, 0.8107, 0.5116], ["Ti", 0.0617, 0.7323, 0.5127], ["Ti", 0.2243, 0.5885, 0.6778], ["O", 0.8948, 0.9716, 0.7198], ["O", 0.5589, 0.9828, 0.493], ["O", 0.8591, 0.9789, 0.8634], ["O", 0.1582, 0.704, 0.6442], ["O", 0.7497, 0.7733, 0.7089], ["O", 0.562, 0.1494, 0.8817], ["Ti", 0.5358, 0.2482, 0.6131], ["Ti", 0.6298, 0.8042, 0.7538], ["O", 0.5553, 0.7909, 0.6572], ["Ti", 0.2492, 0.2893, 0.6353], ["O", 0.9784, 0.2924, 0.9472], ["O", 0.7159, 0.7956, 0.5038], ["O", 0.2847, 0.2762, 0.4978], ["O", 0.2103, 0.4465, 0.9386], ["Ti", 0.4327, 0.0565, 0.7436], ["O", 0.0101, 0.8725, 0.4882], ["O", 0.2428, 0.5784, 0.8694], ["O", 0.647, 0.6362, 0.8822], ["O", 0.7696, 0.4281, 0.561], ["O", 0.7548, 0.8715, 0.6186], ["O", 0.3801, 0.4655, 0.765], ["O", 0.1365, 0.1328, 0.9795], ["O", 0.0674, 0.1039, 0.785], ["O", 0.7213, 0.6607, 0.5875], ["O", 0.4978, 0.8401, 0.9514], ["Ti", 0.7669, 0.8021, 0.5614], ["O", 0.6256, 0.617, 0.9792], ["O", 0.0814, 0.0863, 0.5572], ["O", 0.2579, 0.8941, 0.9634], ["O", 0.0265, 0.5908, 0.8133], ["O", 0.8477, 0.1591, 0.7981], ["O", 0.3702, 0.6197, 0.6326], ["O", 0.1177, 0.5916, 0.7288], ["O", 0.3976, 0.0677, 0.8049], ["Ti", 0.8886, 0.5924, 0.8462], ["O", 0.1751, 0.1581, 0.6521], ["Ti", 0.1197, 0.7469, 0.7583], ["Ti", 0.372, 0.9082, 0.9252], ["Ti", 0.4908, 0.6121, 0.6776], ["O", 0.5517, 0.9416, 0.7446], ["O", 0.8685, 0.3764, 0.474], ["O", 0.6652, 0.3337, 0.6306], ["Ti", 0.3842, 0.4734, 0.8759], ["Ti", 0.8828, 0.3407, 0.9021], ["O", 0.7415, 0.2115, 0.5036], ["O", 0.9393, 0.8136, 0.9556], ["O", 0.343, 0.8856, 0.615], ["O", 0.9574, 0.7726, 0.7635], ["O", 0.6445, 0.5769, 0.6522], ["O", 0.1182, 0.6308, 0.9731], ["O", 0.2054, 0.4318, 0.6622], ["Ti", 0.7272, 0.0364, 0.8898], ["O", 0.8564, 0.7442, 0.8657], ["Ti", 0.0276, 0.7746, 0.6128], ["O", 0.1208, 0.1332, 0.4737], ["O", 0.4689, 0.4285, 0.4952], ["O", 0.9838, 0.5944, 0.4992]]}, "definitions": "The barrier for holes is the channel's valence edge less the insulator's, and that for electrons is the insulator's conduction edge less the channel's. By our own rule, the glass's valence edge passes over one filled level for every 20 anions, which in oxides usually puts it 0.2 to 0.7 eV under the highest, and with nitrogen can put it further. Its conduction edge passes over up to as many empty levels that are spread over fewer than ten atoms.", "run_times": ["r²SCAN and HSE06 on the channel's crystal in our DFT code (8 atoms): 49 s on 16 vCPUs (AMD EPYC).", "melt, quench and vibrations of the glass with PET-MAD, 6 runs (106 atoms): 1,213 to 2,264 s each on 4 vCPUs (AMD EPYC, Intel Xeon).", "r²SCAN relaxation of the glass in our DFT code, 6 runs (106 atoms): 212 to 437 s each on 16 vCPUs (AMD EPYC, Intel Xeon).", "levels of the glass in our DFT code, once with HSE06 and twice with dielectric-dependent PBE0, 6 runs (106 atoms): 451 to 888 s each on 16 vCPUs (AMD EPYC, Intel Xeon).", "melt and quench of the insulator on the channel with PET-MAD, 10 runs (224 atoms): 510 to 1,160 s each on 16 vCPUs (AMD EPYC, Intel Xeon).", "r²SCAN relaxation of the stack in our DFT code, 10 runs (224 atoms): 182 to 476 s each on 16 vCPUs (AMD EPYC, Intel Xeon)."]}